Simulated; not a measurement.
{"formula": "MgRh2Zn", "space_group": "P4/mmm", "property": "orbital make-up of the electronic states", "method": {"name": "r²SCAN, with Löwdin's projections of the states", "program": "our DFT code", "known_error": "In our tests on 61 crystals, our DFT code and VASP agreed within 0.05 eV on a centre and 1 point on a share nine times in ten, but another choice of orbitals often changes a share by 10 to 60% of itself, and typically moves a centre by 0.1 eV, or by 0.3 for an early metal's d and 0.7 for a metal's p."}, "notes": ["Our DFT code projects the states on free atoms' orbitals, made orthogonal by Löwdin's method, and our own script averages over energy, so counts and shares are approximate.", "A shell's centre is the mean energy of the middle 80% of its filled states, over all its element's atoms, and its marks are the means around their 10% and 90% points. Its count includes its share of the bonds, so a formally empty shell has one too.", "In our tests against measurement (in arXiv:1505.05245 and arXiv:2007.11150), r²SCAN put the d states of Zn and Cd 1.6 to 3.2 eV too high.", "Energies are from the Fermi level, and states are counted down to −12 eV, or −17 for Zn 3d. A shell may have gaps between its marks, so its centre is a mean and needn't be a level. Weight in a distant band can pull a mark far out, and the centre too.", "Densities of states are of both spins, and are converged to about 5%, except beside narrow peaks and in dips. Those at the Fermi level are averaged over about 0.1 eV, so beside a steep edge they take in its tail.", "The rest of the states lies in shells that aren't named, such as most elements' outer s, or in no orbital, as between the atoms. Most metals' empty p shells aren't projected on, so their neighbours' counts and shares take in part of that weight."], "caution": "The crystal's structure or ground state is in some doubt; see the notes after the results.", "values": {"filled_shells": {"Rh 4d": {"electrons_per_atom": 8.8, "centre_eV": -1.83, "lower_mark_eV": -3.8, "upper_mark_eV": -0.5}, "Zn 3d": {"electrons_per_atom": 10.0, "centre_eV": -6.58, "lower_mark_eV": -6.8, "upper_mark_eV": -5.9}}, "states_at_the_fermi_level_per_eV_per_atom": 0.48, "mean_states_per_eV_per_atom_in_ranges_from_the_fermi_level": {"−1.5 to 0 eV": 1.42, "−0.3 to 0 eV": 0.88, "0 to 0.3 eV": 0.42, "0 to 1.5 eV": 0.26}, "shares_at_the_fermi_level_percent": {"Rh 4d": 71, "Zn 3d": 1, "the rest": 28}, "states_at_the_fermi_level_per_eV_per_atom_of_its_element": {"Rh 4d": 0.68, "Zn 3d": 0.027}}, "structure": {"cell": {"a": 4.269, "c": 3.052}, "sites": [["Mg", "1a", 0, 0, 0], ["Rh", "2e", 0, 0.5, 0.5], ["Zn", "1c", 0.5, 0.5, 0]], "relaxed_in": "r²SCAN", "starting_structure": "a calculated one from the Open Quantum Materials Database"}, "ground_state": {"method": "r²SCAN", "program": "our DFT code", "energy_above_hull_meV_per_atom": 0, "magnetic_order": "none"}, "notes_on_the_results": {"notes": ["Within 1.5 eV of the Fermi level the density of states, per eV and atom and averaged over about 0.1 eV, is highest (1.71) at −1.00 eV. It stays above half of that from −1.88 to −0.18 eV, which reaches beyond those 1.5 eV. Within 1.5 eV of the Fermi level it is lowest (0.12) at +1.10 eV.", "The remaining notes are on the crystal's structure and ground state.", "Learned potentials relaxed some other structures of this formula and put them higher, and DFT didn't calculate them, so one may still be lower."]}, "run_times": {"this_property": ["Our DFT code, r²SCAN single point with density of states (4 atoms, 768 k-points, 4,725-point k-mesh for the density of states): 17 s on 4 vCPUs (AMD EPYC)."]}}